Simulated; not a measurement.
{"formula": "Na2Cu2ZrS4", "space_group": "C2/m", "property": "point defect", "of": {"defect": "S vacancy", "site": ["S", "4i", 0.2045, 0, 0.2008]}, "method": {"name": "r²SCAN supercell at one k-point, searched from several starting structures in PBEsol, corrected for its size, and set against HSE06's band edges", "program": "VASP 6.6.1, with our DFT code for the band edges and the permittivity, and pydefect 0.10.1 for the correction", "known_error": "Seven anion vacancies' levels were 0.6 eV from measured ones on average; formation energies were 0.5 eV off for Schottky and Frenkel pairs, nearly all in halides, and a like calculation of neutral oxygen vacancies was 0.8 eV off."}, "notes": ["The remaining notes are on the crystal's structure and ground state.", "r²SCAN puts Cu's and Ag's filled d levels too high, so such a compound's gap is typically 0.6 to 1.1 eV too narrow, and can close."], "caution": "Some of these results are doubtful; see the notes after them.", "structure": {"cell": {"a": 13.676, "b": 3.728, "c": 7.068, "beta": 112.45}, "sites": [["Na", "4i", 0.138, 0, 0.5591], ["Cu", "4i", 0.32, 0, 0.0116], ["Zr", "2a", 0, 0, 0], ["S", "4i", 0.2045, 0, 0.2008], ["S", "4i", 0.4891, 0, 0.2469]], "relaxed_in": "r²SCAN", "starting_structure": "a calculated one from the Materials Project"}, "values": {"host_band_gap_eV": 0.73, "stable_charges": [2, 0], "further_charges_may_be_stable": true, "transition_levels": [{"charges": "+2/0", "above_valence_band_eV": 0.65, "below_conduction_band_eV": 0.08}], "formation_energy_with_fermi_level_at_valence_band_top_eV": {"+2": 0.95, "0": 2.24}, "formation_energy_with_fermi_level_in_mid_gap_eV": 1.68, "growth_for_these_energies": {"favours_the_defect": "most", "chemical_potentials_from_elements_at_0_K_eV": {"S": -0.73}, "in_equilibrium_with": ["elemental Cu", "solid NaCu₅S₃ from our own calculations", "solid Na₂ZrS₃ from the Materials Project", "solid NaCuZrS₃ from the Materials Project"]}, "opposite_growth": {"chemical_potentials_from_elements_at_0_K_eV": {"S": -0.58}, "in_equilibrium_with": ["solid NaCu₅S₃ from our own calculations", "solid Na₂ZrS₃ from the Materials Project", "solid NaCuZrS₃ from the Materials Project", "solid NaCu₂S₂ from Alexandria"], "adds_to_formation_energy_eV": 0.15}}, "ground_state": {"method": "r²SCAN", "program": "our DFT code", "energy_above_hull_meV_per_atom": 1, "magnetic_order": "none"}, "notes_on_the_results": {"notes": ["Charges from +2 to 0 were calculated, in a supercell of 54 atoms whose images lie 9.5 Å apart. There, at one mean-value k-point, away from Γ, VASP relaxed seven defect structures with PBEsol, and then, with r²SCAN, the best at each charge that the defect held. A relaxation stops, often at its first step in the second functional, once it is predicted to gain under 4 meV more in the first or 8 meV in the second, and that gain is counted. One that runs out of steps may have up to 50 meV left. The size correction (after Kumagai and Oba) uses a static permittivity of 12 to 33 by axis, from our DFT code's perturbation theory with r²SCAN. That functional gives this crystal a direct gap of only 0.11 eV, so the permittivity is a rough one, from a coarse k-mesh that avoids the points of high symmetry. Of two sites it is on the one that is lowest at a charge of +2, by 0.60 eV in PBEsol. Its other charges were started only there, and on another site its levels may differ.", "Aligned by the mean electrostatic potential, HSE06's valence-band top lies 0.56 eV below r²SCAN's, and its conduction-band bottom 0.06 eV above r²SCAN's, whose gap is 0.11 eV with the supercell's settings. Unless it is said below, a deep level stays put while those edges move, so its depth changes by that edge's shift.", "The level (+2/0) takes more than one electron at once, but there the charge +1 lies 0.03 eV higher by a hydrogen-like estimate, so near that a negative U isn't shown.", "At a charge of +2, its 3 nearest Cu (at first 2.34 to 2.43 Å away) move about 0.45 Å outwards, and its nearest Zr (at first 2.61 Å away) moves about 0.4 Å outwards. At a charge of 0, its 3 nearest Cu (at first 2.34 to 2.43 Å away) move by up to 0.5 Å inwards, and its nearest Zr (at first 2.61 Å away) moves about 0.2 Å outwards.", "No run was made at a negative charge, since the search stops where PBEsol shows no level of the defect's own for more electrons, so such a state isn't ruled out."]}, "run_times": {"this_property": ["Our DFT code, r²SCAN single point (9 atoms, 60 k-points): 8 s on 4 vCPUs (Intel Xeon).", "Our DFT code, HSE06 single point with band energies, 2 runs (9 atoms, 108 k-points): 36 s (bands at 1 k-point) and 93 s (bands at 5 k-points) on 16 vCPUs.", "Our DFT code, HSE06 single point (9 atoms, 108 k-points): 43 s on 16 vCPUs (Intel Xeon).", "Our DFT code, r²SCAN single point with band energies (9 atoms, 108 k-points, bands at 4 k-points): 11 s on 4 vCPUs (Intel Xeon).", "Our DFT code, r²SCAN DFPT permittivity and Born charges with their ground state (9 atoms, 60 k-points): 48 s on 16 vCPUs (AMD EPYC).", "Our DFT code, r²SCAN DFPT Γ-point phonons with their ground state (9 atoms, 60 k-points): 7.0 min on 16 vCPUs (Intel Xeon).", "pydefect, finite-size charge corrections, 6 runs: 1 to 2 s each on 4 vCPUs (AMD EPYC), summing to 9 s.", "Its runs, timed or not, include those on the perfect crystal, and any on an element, but not those behind its hull of competing phases."]}}